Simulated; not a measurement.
{"material": "amorphous Al₀.₆La₀.₄O₁.₅ on GaN", "family": "amorphous insulators on GaN and silicon carbide", "design": {"channel": "GaN", "host": "Al", "guest": "La", "share": 0.4, "nitrogen": 0}, "what": "one periodic stack of amorphous Al₀.₆La₀.₄O₁.₅ and GaN(0001), with two interfaces", "formula": "Al28Ga120La18H18N120O78", "method": "Quenched from the melt with the learned potential PET-MAD, and partly relaxed in r²SCAN with the channel's inner planes held. The barriers use this stack's line-up, HSE06 edges for the channel, and dielectric-dependent PBE0 edges for the vibrating glass. The channel is two mirrored halves, whose backs are capped with hydrogen and face each other across a gap.", "check_against_measurements": {"summary": "Barriers for holes were compared with 18 photoemission values from three groups, mostly of simple oxides on GaN. A change of insulator within one group's values was 0.63 eV off, against 1.03 eV for predicting no change, but among the metal oxides alone it was hardly better than predicting no change. Barriers for electrons failed the same check (1.6 eV off, no better than no change), and oxynitrides, the interface's own dipole and the other properties are unchecked.", "properties": {"barrier for holes": {"bar": "missed, with an error in a change of 0.63 eV, where 0.5 was allowed and predicting no change gives 1.03", "least_change_taken_as_resolved": "0.65 eV"}}, "failed": {"barrier for electrons": "an error in a change of 1.63 eV, against a bar of 0.50 and 1.60 for predicting no change"}}, "known_limit": "Against 12 measured cases on GaN and SiC, ten of this method's conduction edges were within about 0.8 eV, as often high as low. MgO's was about 3 eV too low, and that of an oxide of Al and Ti 1.5 eV too high. So a change in the barrier for electrons between insulators was no better than predicting none.", "caveats": ["By our own rule, a cell is partly crystallised if its cations' strongest Bragg peak is over half a perfect crystal's. Glassy ones have 0.15 to 0.4 of it, and some lie between.", "The hybrid's gaps of these glasses can miss those of real films by about 2 eV either way. Silica's is 9.9 eV against a measured 8.9 (Afanas'ev and Stesmans, 2000), and MgO's barriers on GaN are 2.3 eV for holes and 0.1 for electrons, against a measured 1.2 and 2.8 (Supardan and colleagues, 2019)."], "against_photoemission": "This very pair wasn't compared. In the check's Al₂O₃ on GaN, the insulator's conduction edge over the channel's valence edge is 0.13 eV above the median of 3 series of measurements (whose values span 0.8 eV), and the barrier for holes is within 0.1 eV of the median of 2 series of measurements (whose values span 0.8 eV). In the check's Al₀.₆₄Ti₀.₃₆O₁.₆₈ on GaN, the insulator's conduction edge over the channel's valence edge is 1.55 eV above one group's measured value, and the barrier for holes is 0.66 eV above one group's measured value. This design may miss by another amount.", "quench_ps": 13.8, "partly_crystallised": false, "strongest_bragg_peak_of_the_cations": 0.262, "barriers_ev": {"electrons": 2.281, "holes": 0.887}, "r2scan_gap_at_one_k_point_ev": 2.152, "largest_force_left_ev_angstrom": 0.179, "structure_from_learned_potential": {"lattice_angstrom": [[9.567, 5.524, 0.0], [-9.567, 5.524, 0.0], [0.0, 0.0, 46.696]], "sites_fractional": [["Ga", 0.0049, 0.4962, 0.5984], ["Ga", 0.1739, 0.834, 0.6001], ["Ga", 0.0043, 0.9989, 0.6002], ["Ga", 0.1731, 0.3374, 0.5993], ["Ga", 0.3335, 0.6631, 0.5982], ["Ga", 0.3386, 0.1676, 0.6013], ["Ga", 0.5025, 0.5041, 0.6048], ["Ga", 0.668, 0.8365, 0.6044], ["Ga", 0.503, 0.0014, 0.5965], ["Ga", 0.6707, 0.336, 0.5966], ["Ga", 0.8379, 0.6645, 0.6003], ["Ga", 0.8437, 0.1686, 0.6021], ["N", 0.1682, 0.6653, 0.5861], ["N", 0.3361, 0.002, 0.5856], ["N", 0.171, 0.1672, 0.5881], ["N", 0.3411, 0.501, 0.5862], ["N", 0.5032, 0.8326, 0.5867], ["N", 0.5025, 0.3392, 0.5874], ["N", 0.6708, 0.6698, 0.59], ["N", 0.8349, 0.9977, 0.5884], ["N", 0.6755, 0.1681, 0.5868], ["N", 0.8387, 0.5017, 0.5858], ["N", 0.0027, 0.8319, 0.5869], ["N", 0.0042, 0.3304, 0.5854], ["Ga", 0.1668, 0.6667, 0.5446], ["Ga", 0.3328, 0.0004, 0.5444], ["Ga", 0.1673, 0.1667, 0.5455], ["Ga", 0.335, 0.4999, 0.5449], ["Ga", 0.5011, 0.8327, 0.5449], ["Ga", 0.4991, 0.3348, 0.5454], ["Ga", 0.6664, 0.667, 0.5466], ["Ga", 0.8328, 0.9992, 0.546], ["Ga", 0.6689, 0.1668, 0.5446], ["Ga", 0.8345, 0.5011, 0.5442], ["Ga", 0.0002, 0.833, 0.5452], ["Ga", 0.0001, 0.3324, 0.5445], ["N", 0.0, 0.5, 0.5315], ["N", 0.1667, 0.8333, 0.5315], ["N", 0.0, 0.0, 0.5315], ["N", 0.1667, 0.3333, 0.5315], ["N", 0.3333, 0.6667, 0.5315], ["N", 0.3333, 0.1667, 0.5315], ["N", 0.5, 0.5, 0.5315], ["N", 0.6667, 0.8333, 0.5315], ["N", 0.5, 0.0, 0.5315], ["N", 0.6667, 0.3333, 0.5315], ["N", 0.8333, 0.6667, 0.5315], ["N", 0.8333, 0.1667, 0.5315], ["Ga", 0.0, 0.5, 0.4896], ["Ga", 0.1667, 0.8333, 0.4896], ["Ga", 0.0, 0.0, 0.4896], ["Ga", 0.1667, 0.3333, 0.4896], ["Ga", 0.3333, 0.6667, 0.4896], ["Ga", 0.3333, 0.1667, 0.4896], ["Ga", 0.5, 0.5, 0.4896], ["Ga", 0.6667, 0.8333, 0.4896], ["Ga", 0.5, 0.0, 0.4896], ["Ga", 0.6667, 0.3333, 0.4896], ["Ga", 0.8333, 0.6667, 0.4896], ["Ga", 0.8333, 0.1667, 0.4896], ["N", 0.1667, 0.6667, 0.4759], ["N", 0.3333, 1.0, 0.4759], ["N", 0.1667, 0.1667, 0.4759], ["N", 0.3333, 0.5, 0.4759], ["N", 0.5, 0.8333, 0.4759], ["N", 0.5, 0.3333, 0.4759], ["N", 0.6667, 0.6667, 0.4759], ["N", 0.8333, 1.0, 0.4759], ["N", 0.6667, 0.1667, 0.4759], ["N", 0.8333, 0.5, 0.4759], ["N", 0.0, 0.8333, 0.4759], ["N", 1.0, 0.3333, 0.4759], ["Ga", 0.1667, 0.6667, 0.434], ["Ga", 0.3333, 1.0, 0.434], ["Ga", 0.1667, 0.1667, 0.434], ["Ga", 0.3333, 0.5, 0.434], ["Ga", 0.5, 0.8333, 0.434], ["Ga", 0.5, 0.3333, 0.434], ["Ga", 0.6667, 0.6667, 0.434], ["Ga", 0.8333, 1.0, 0.434], ["Ga", 0.6667, 0.1667, 0.434], ["Ga", 0.8333, 0.5, 0.434], ["Ga", 0.0, 0.8333, 0.434], ["Ga", 1.0, 0.3333, 0.434], ["N", 0.0, 0.5, 0.4203], ["N", 0.1667, 0.8333, 0.4203], ["N", 0.0, 0.0, 0.4203], ["N", 0.1667, 0.3333, 0.4203], ["N", 0.3333, 0.6667, 0.4203], ["N", 0.3333, 0.1667, 0.4203], ["N", 0.5, 0.5, 0.4203], ["N", 0.6667, 0.8333, 0.4203], ["N", 0.5, 0.0, 0.4203], ["N", 0.6667, 0.3333, 0.4203], ["N", 0.8333, 0.6667, 0.4203], ["N", 0.8333, 0.1667, 0.4203], ["Ga", 0.0, 0.5, 0.3784], ["Ga", 0.1667, 0.8333, 0.3784], ["Ga", 0.0, 0.0, 0.3784], ["Ga", 0.1667, 0.3333, 0.3784], ["Ga", 0.3333, 0.6667, 0.3784], ["Ga", 0.3333, 0.1667, 0.3784], ["Ga", 0.5, 0.5, 0.3784], ["Ga", 0.6667, 0.8333, 0.3784], ["Ga", 0.5, 0.0, 0.3784], ["Ga", 0.6667, 0.3333, 0.3784], ["Ga", 0.8333, 0.6667, 0.3784], ["Ga", 0.8333, 0.1667, 0.3784], ["N", 0.1667, 0.6667, 0.3647], ["N", 0.3333, 1.0, 0.3647], ["N", 0.1667, 0.1667, 0.3647], ["N", 0.3333, 0.5, 0.3647], ["N", 0.5, 0.8333, 0.3647], ["N", 0.5, 0.3333, 0.3647], ["N", 0.6667, 0.6667, 0.3647], ["N", 0.8333, 1.0, 0.3647], ["N", 0.6667, 0.1667, 0.3647], ["N", 0.8333, 0.5, 0.3647], ["N", 0.0, 0.8333, 0.3647], ["N", 1.0, 0.3333, 0.3647], ["H", 0.3333, 1.0, 0.3428], ["H", 0.1667, 0.1667, 0.3428], ["H", 0.3333, 0.5, 0.3428], ["H", 0.5, 0.8333, 0.3428], ["H", 0.6667, 0.6667, 0.3428], ["H", 0.6667, 0.1667, 0.3428], ["H", 0.8333, 0.5, 0.3428], ["H", 0.0, 0.8333, 0.3428], ["H", 1.0, 0.3333, 0.3428], ["Ga", 0.9967, 0.4961, 0.0024], ["Ga", 0.167, 0.8307, 0.0013], ["Ga", 0.0012, 1.0, 0.0], ["Ga", 0.1635, 0.3312, 0.003], ["Ga", 0.3312, 0.6626, 0.0011], ["Ga", 0.3331, 0.1681, 0.9998], ["Ga", 0.4958, 0.4975, 0.0004], ["Ga", 0.6728, 0.8343, 0.9976], ["Ga", 0.4968, 0.9887, 0.9985], ["Ga", 0.6674, 0.3373, 0.9987], ["Ga", 0.8312, 0.6628, 0.0008], ["Ga", 0.8291, 0.1611, 0.9993], ["N", 0.1647, 0.6641, 0.0145], ["N", 0.3334, 0.9992, 0.0126], ["N", 0.166, 0.1646, 0.0142], ["N", 0.3297, 0.4974, 0.0151], ["N", 0.5024, 0.8276, 0.0132], ["N", 0.5003, 0.3331, 0.0139], ["N", 0.6649, 0.6648, 0.0128], ["N", 0.8342, 0.9988, 0.0134], ["N", 0.6626, 0.1639, 0.0118], ["N", 0.8324, 0.4981, 0.0143], ["N", 0.0, 0.8319, 0.0139], ["N", 0.9947, 0.3285, 0.0145], ["Ga", 0.1668, 0.6666, 0.0562], ["Ga", 0.334, 0.0004, 0.0552], ["Ga", 0.1668, 0.1658, 0.056], ["Ga", 0.3334, 0.5001, 0.0563], ["Ga", 0.5012, 0.833, 0.0552], ["Ga", 0.5004, 0.3335, 0.0555], ["Ga", 0.6662, 0.6669, 0.0551], ["Ga", 0.8332, 0.9996, 0.0553], ["Ga", 0.6661, 0.1665, 0.0546], ["Ga", 0.8326, 0.4995, 0.056], ["Ga", 0.0, 0.8333, 0.0557], ["Ga", 0.9988, 0.3321, 0.0562], ["N", 0.0, 0.5, 0.0693], ["N", 0.1667, 0.8333, 0.0693], ["N", 0.0, 0.0, 0.0693], ["N", 0.1667, 0.3333, 0.0693], ["N", 0.3333, 0.6667, 0.0693], ["N", 0.3333, 0.1667, 0.0693], ["N", 0.5, 0.5, 0.0693], ["N", 0.6667, 0.8333, 0.0693], ["N", 0.5, 0.0, 0.0693], ["N", 0.6667, 0.3333, 0.0693], ["N", 0.8333, 0.6667, 0.0693], ["N", 0.8333, 0.1667, 0.0693], ["Ga", 0.0, 0.5, 0.1112], ["Ga", 0.1667, 0.8333, 0.1112], ["Ga", 0.0, 0.0, 0.1112], ["Ga", 0.1667, 0.3333, 0.1112], ["Ga", 0.3333, 0.6667, 0.1112], ["Ga", 0.3333, 0.1667, 0.1112], ["Ga", 0.5, 0.5, 0.1112], ["Ga", 0.6667, 0.8333, 0.1112], ["Ga", 0.5, 0.0, 0.1112], ["Ga", 0.6667, 0.3333, 0.1112], ["Ga", 0.8333, 0.6667, 0.1112], ["Ga", 0.8333, 0.1667, 0.1112], ["N", 0.1667, 0.6667, 0.1249], ["N", 0.3333, 1.0, 0.1249], ["N", 0.1667, 0.1667, 0.1249], ["N", 0.3333, 0.5, 0.1249], ["N", 0.5, 0.8333, 0.1249], ["N", 0.5, 0.3333, 0.1249], ["N", 0.6667, 0.6667, 0.1249], ["N", 0.8333, 1.0, 0.1249], ["N", 0.6667, 0.1667, 0.1249], ["N", 0.8333, 0.5, 0.1249], ["N", 0.0, 0.8333, 0.1249], ["N", 1.0, 0.3333, 0.1249], ["Ga", 0.1667, 0.6667, 0.1669], ["Ga", 0.3333, 1.0, 0.1669], ["Ga", 0.1667, 0.1667, 0.1669], ["Ga", 0.3333, 0.5, 0.1669], ["Ga", 0.5, 0.8333, 0.1669], ["Ga", 0.5, 0.3333, 0.1669], ["Ga", 0.6667, 0.6667, 0.1669], ["Ga", 0.8333, 1.0, 0.1669], ["Ga", 0.6667, 0.1667, 0.1669], ["Ga", 0.8333, 0.5, 0.1669], ["Ga", 0.0, 0.8333, 0.1669], ["Ga", 1.0, 0.3333, 0.1669], ["N", 0.0, 0.5, 0.1806], ["N", 0.1667, 0.8333, 0.1806], ["N", 0.0, 0.0, 0.1806], ["N", 0.1667, 0.3333, 0.1806], ["N", 0.3333, 0.6667, 0.1806], ["N", 0.3333, 0.1667, 0.1806], ["N", 0.5, 0.5, 0.1806], ["N", 0.6667, 0.8333, 0.1806], ["N", 0.5, 0.0, 0.1806], ["N", 0.6667, 0.3333, 0.1806], ["N", 0.8333, 0.6667, 0.1806], ["N", 0.8333, 0.1667, 0.1806], ["Ga", 0.0, 0.5, 0.2225], ["Ga", 0.1667, 0.8333, 0.2225], ["Ga", 0.0, 0.0, 0.2225], ["Ga", 0.1667, 0.3333, 0.2225], ["Ga", 0.3333, 0.6667, 0.2225], ["Ga", 0.3333, 0.1667, 0.2225], ["Ga", 0.5, 0.5, 0.2225], ["Ga", 0.6667, 0.8333, 0.2225], ["Ga", 0.5, 0.0, 0.2225], ["Ga", 0.6667, 0.3333, 0.2225], ["Ga", 0.8333, 0.6667, 0.2225], ["Ga", 0.8333, 0.1667, 0.2225], ["N", 0.1667, 0.6667, 0.2362], ["N", 0.3333, 1.0, 0.2362], ["N", 0.1667, 0.1667, 0.2362], ["N", 0.3333, 0.5, 0.2362], ["N", 0.5, 0.8333, 0.2362], ["N", 0.5, 0.3333, 0.2362], ["N", 0.6667, 0.6667, 0.2362], ["N", 0.8333, 1.0, 0.2362], ["N", 0.6667, 0.1667, 0.2362], ["N", 0.8333, 0.5, 0.2362], ["N", 0.0, 0.8333, 0.2362], ["N", 1.0, 0.3333, 0.2362], ["H", 0.3333, 1.0, 0.258], ["H", 0.1667, 0.1667, 0.258], ["H", 0.3333, 0.5, 0.258], ["H", 0.5, 0.8333, 0.258], ["H", 0.6667, 0.6667, 0.258], ["H", 0.6667, 0.1667, 0.258], ["H", 0.8333, 0.5, 0.258], ["H", 0.0, 0.8333, 0.258], ["H", 1.0, 0.3333, 0.258], ["O", 0.6115, 0.4534, 0.6983], ["Al", 0.6555, 0.8617, 0.6863], ["La", 0.8675, 0.0061, 0.9225], ["O", 0.6274, 0.6988, 0.6994], ["O", 0.8549, 0.1732, 0.9597], ["La", 0.9728, 0.3129, 0.8106], ["Al", 0.9409, 0.0694, 0.6632], ["O", 0.7564, 0.2717, 0.7961], ["O", 0.4823, 0.9628, 0.9597], ["O", 0.0085, 0.9803, 0.9605], ["Al", 0.8673, 0.2879, 0.8856], ["Al", 0.9967, 0.0841, 0.7733], ["La", 0.8697, 0.7737, 0.7216], ["O", 0.6757, 0.6471, 0.7576], ["O", 0.9897, 0.9522, 0.752], ["Al", 0.4603, 0.8818, 0.8129], ["Al", 0.5325, 0.1738, 0.6491], ["O", 0.501, 0.0066, 0.6368], ["Al", 0.1525, 0.6466, 0.9482], ["O", 0.4515, 0.2188, 0.785], ["Al", 0.4421, 0.3782, 0.8901], ["O", 0.8146, 0.1219, 0.8734], ["O", 0.1743, 0.177, 0.7807], ["O", 0.1669, 0.8385, 0.6387], ["O", 0.1469, 0.8238, 0.7949], ["O", 0.9731, 0.4539, 0.6369], ["O", 0.1834, 0.3803, 0.6374], ["O", 0.1889, 0.0535, 0.8299], ["O", 0.2751, 0.6222, 0.7408], ["O", 0.0266, 0.6895, 0.7423], ["Al", 0.5716, 0.1807, 0.8024], ["O", 0.5949, 0.4019, 0.8696], ["O", 0.4875, 0.5285, 0.6439], ["O", 0.9634, 0.8138, 0.914], ["O", 0.6152, 0.916, 0.8353], ["O", 0.4548, 0.4901, 0.9619], ["O", 0.6729, 0.3614, 0.9594], ["La", 0.3427, 0.3176, 0.8155], ["O", 0.5798, 0.2054, 0.8388], ["Al", 0.6698, 0.3335, 0.701], ["Al", 0.5611, 0.2171, 0.8754], ["O", 0.3433, 0.8889, 0.8371], ["O", 0.3875, 0.6874, 0.8814], ["O", 0.1465, 0.6319, 0.9114], ["Al", 0.7266, 0.6398, 0.7929], ["O", 0.1487, 0.4969, 0.6815], ["La", 0.7762, 0.4673, 0.8383], ["O", 0.2955, 0.9524, 0.7203], ["O", 0.8688, 0.6097, 0.7953], ["O", 0.5686, 0.5526, 0.9074], ["Al", 0.5377, 0.5386, 0.6812], ["Al", 0.9615, 0.8153, 0.8765], ["O", 0.0474, 0.8344, 0.6882], ["Al", 0.032, 0.3482, 0.659], ["La", 0.2756, 0.0891, 0.6884], ["Al", 0.745, 0.9204, 0.8102], ["O", 0.3384, 0.1959, 0.9603], ["O", 0.1406, 0.7964, 0.9602], ["Al", 0.6466, 0.9829, 0.8724], ["O", 0.5318, 0.0368, 0.8866], ["Al", 0.0005, 0.8245, 0.9501], ["O", 0.8363, 0.4154, 0.6862], ["O", 0.9256, 0.0518, 0.8108], ["Al", 0.8388, 0.474, 0.652], ["La", 0.5358, 0.7578, 0.7455], ["O", 0.9928, 0.3089, 0.9119], ["Al", 0.0033, 0.3288, 0.9491], ["La", 0.1874, 0.7159, 0.7062], ["La", 0.4997, 0.6964, 0.9331], ["La", 0.2964, 0.833, 0.8868], ["Al", 0.1892, 0.8942, 0.8294], ["O", 0.3156, 0.4561, 0.7759], ["O", 0.297, 0.3573, 0.9122], ["O", 0.5082, 0.0143, 0.7873], ["La", 0.5224, 0.394, 0.7503], ["O", 0.6653, 0.9555, 0.7188], ["O", 0.3401, 0.6755, 0.6378], ["O", 0.0957, 0.543, 0.7897], ["O", 0.6948, 0.8472, 0.9579], ["La", 0.1954, 0.4551, 0.8803], ["O", 0.8392, 0.9299, 0.6845], ["Al", 0.0309, 0.6601, 0.7792], ["O", 0.5944, 0.4854, 0.8086], ["O", 0.1187, 0.2646, 0.8417], ["La", 0.2437, 0.0196, 0.7633], ["O", 0.6644, 0.8619, 0.895], ["O", 0.8953, 0.1756, 0.6408], ["O", 0.4211, 0.2036, 0.8972], ["O", 0.0109, 0.4856, 0.9617], ["O", 0.3876, 0.4454, 0.8598], ["O", 0.6599, 0.3012, 0.7375], ["O", 0.8673, 0.648, 0.641], ["O", 0.6368, 0.8581, 0.6435], ["La", 0.7587, 0.533, 0.9197], ["O", 0.3773, 0.1721, 0.6397], ["Al", 0.3106, 0.3332, 0.9486], ["O", 0.3037, 0.6555, 0.9618], ["Al", 0.0494, 0.081, 0.8406], ["O", 0.9615, 0.2149, 0.7604], ["O", 0.8109, 0.6561, 0.8695], ["O", 0.7391, 0.7652, 0.8171], ["O", 0.8504, 0.6719, 0.9616], ["O", 0.6776, 0.3347, 0.6366], ["Al", 0.0122, 0.8209, 0.6521], ["Al", 0.4693, 0.8417, 0.6503], ["Al", 0.2661, 0.5851, 0.7781], ["O", 0.0491, 0.2198, 0.6836], ["O", 0.9538, 0.4063, 0.8568], ["O", 0.4601, 0.8085, 0.6862], ["O", 0.4076, 0.7271, 0.7945], ["O", 0.3085, 0.2316, 0.7261], ["O", 0.9609, 0.9699, 0.869], ["Al", 0.3035, 0.5217, 0.6601], ["O", 0.7037, 0.9353, 0.7756], ["O", 0.5367, 0.1775, 0.6855], ["La", 0.5219, 0.1546, 0.9383], ["O", 0.3643, 0.4747, 0.6917], ["La", 0.1805, 0.3568, 0.7253], ["La", 0.7213, 0.132, 0.7498], ["La", 0.5967, 0.6622, 0.86], ["O", 0.7256, 0.3044, 0.8976], ["O", 0.0063, 0.9782, 0.6403], ["O", 0.1529, 0.3228, 0.9623], ["O", 0.0984, 0.8048, 0.8603]]}, "structure_after_r2scan": {"lattice_angstrom": [[9.567, 5.524, 0.0], [-9.567, 5.524, 0.0], [0.0, 0.0, 46.696]], "sites_fractional": [["Ga", 0.0046, 0.4978, 0.5983], ["Ga", 0.1731, 0.8366, 0.6008], ["Ga", 0.0041, 0.001, 0.6002], ["Ga", 0.1728, 0.3393, 0.5999], ["Ga", 0.3329, 0.6647, 0.5987], ["Ga", 0.3393, 0.169, 0.602], ["Ga", 0.5014, 0.5056, 0.6048], ["Ga", 0.6674, 0.838, 0.6044], ["Ga", 0.5022, 0.0022, 0.597], ["Ga", 0.6706, 0.338, 0.5968], ["Ga", 0.8376, 0.6669, 0.6001], ["Ga", 0.8426, 0.1701, 0.6019], ["N", 0.1681, 0.6679, 0.5864], ["N", 0.3358, 0.0033, 0.5858], ["N", 0.1719, 0.1694, 0.5884], ["N", 0.3402, 0.5029, 0.5863], ["N", 0.5026, 0.8339, 0.5868], ["N", 0.5024, 0.3407, 0.5875], ["N", 0.6702, 0.6712, 0.5899], ["N", 0.8347, 0.9994, 0.5882], ["N", 0.6743, 0.1694, 0.5868], ["N", 0.8384, 0.5035, 0.5857], ["N", 0.0025, 0.8342, 0.5868], ["N", 0.0042, 0.3321, 0.5854], ["Ga", 0.1669, 0.6673, 0.5449], ["Ga", 0.3328, 0.0006, 0.5447], ["Ga", 0.1677, 0.1672, 0.5458], ["Ga", 0.3348, 0.5001, 0.5451], ["Ga", 0.5009, 0.8329, 0.5451], ["Ga", 0.499, 0.3349, 0.5456], ["Ga", 0.6662, 0.6672, 0.5467], ["Ga", 0.8327, 0.9993, 0.546], ["Ga", 0.6687, 0.167, 0.5448], ["Ga", 0.8345, 0.5012, 0.5443], ["Ga", 0.0003, 0.8333, 0.5452], ["Ga", 0.0003, 0.3325, 0.5446], ["N", 0.0, 0.5, 0.5315], ["N", 0.1667, 0.8333, 0.5315], ["N", 0.0, 0.0, 0.5315], ["N", 0.1667, 0.3333, 0.5315], ["N", 0.3333, 0.6667, 0.5315], ["N", 0.3333, 0.1667, 0.5315], ["N", 0.5, 0.5, 0.5315], ["N", 0.6667, 0.8333, 0.5315], ["N", 0.5, 0.0, 0.5315], ["N", 0.6667, 0.3333, 0.5315], ["N", 0.8333, 0.6667, 0.5315], ["N", 0.8333, 0.1667, 0.5315], ["Ga", 0.0, 0.5, 0.4896], ["Ga", 0.1667, 0.8333, 0.4896], ["Ga", 0.0, 0.0, 0.4896], ["Ga", 0.1667, 0.3333, 0.4896], ["Ga", 0.3333, 0.6667, 0.4896], ["Ga", 0.3333, 0.1667, 0.4896], ["Ga", 0.5, 0.5, 0.4896], ["Ga", 0.6667, 0.8333, 0.4896], ["Ga", 0.5, 0.0, 0.4896], ["Ga", 0.6667, 0.3333, 0.4896], ["Ga", 0.8333, 0.6667, 0.4896], ["Ga", 0.8333, 0.1667, 0.4896], ["N", 0.1667, 0.6667, 0.4759], ["N", 0.3333, 1.0, 0.4759], ["N", 0.1667, 0.1667, 0.4759], ["N", 0.3333, 0.5, 0.4759], ["N", 0.5, 0.8333, 0.4759], ["N", 0.5, 0.3333, 0.4759], ["N", 0.6667, 0.6667, 0.4759], ["N", 0.8333, 1.0, 0.4759], ["N", 0.6667, 0.1667, 0.4759], ["N", 0.8333, 0.5, 0.4759], ["N", 0.0, 0.8333, 0.4759], ["N", 1.0, 0.3333, 0.4759], ["Ga", 0.1667, 0.6667, 0.434], ["Ga", 0.3333, 1.0, 0.434], ["Ga", 0.1667, 0.1667, 0.434], ["Ga", 0.3333, 0.5, 0.434], ["Ga", 0.5, 0.8333, 0.434], ["Ga", 0.5, 0.3333, 0.434], ["Ga", 0.6667, 0.6667, 0.434], ["Ga", 0.8333, 1.0, 0.434], ["Ga", 0.6667, 0.1667, 0.434], ["Ga", 0.8333, 0.5, 0.434], ["Ga", 0.0, 0.8333, 0.434], ["Ga", 1.0, 0.3333, 0.434], ["N", 0.0, 0.5, 0.4203], ["N", 0.1667, 0.8333, 0.4203], ["N", 0.0, 0.0, 0.4203], ["N", 0.1667, 0.3333, 0.4203], ["N", 0.3333, 0.6667, 0.4203], ["N", 0.3333, 0.1667, 0.4203], ["N", 0.5, 0.5, 0.4203], ["N", 0.6667, 0.8333, 0.4203], ["N", 0.5, 0.0, 0.4203], ["N", 0.6667, 0.3333, 0.4203], ["N", 0.8333, 0.6667, 0.4203], ["N", 0.8333, 0.1667, 0.4203], ["Ga", 0.0, 0.5, 0.3784], ["Ga", 0.1667, 0.8333, 0.3784], ["Ga", 0.0, 0.0, 0.3784], ["Ga", 0.1667, 0.3333, 0.3784], ["Ga", 0.3333, 0.6667, 0.3784], ["Ga", 0.3333, 0.1667, 0.3784], ["Ga", 0.5, 0.5, 0.3784], ["Ga", 0.6667, 0.8333, 0.3784], ["Ga", 0.5, 0.0, 0.3784], ["Ga", 0.6667, 0.3333, 0.3784], ["Ga", 0.8333, 0.6667, 0.3784], ["Ga", 0.8333, 0.1667, 0.3784], ["N", 0.1667, 0.6667, 0.3647], ["N", 0.3333, 1.0, 0.3647], ["N", 0.1667, 0.1667, 0.3647], ["N", 0.3333, 0.5, 0.3647], ["N", 0.5, 0.8333, 0.3647], ["N", 0.5, 0.3333, 0.3647], ["N", 0.6667, 0.6667, 0.3647], ["N", 0.8333, 1.0, 0.3647], ["N", 0.6667, 0.1667, 0.3647], ["N", 0.8333, 0.5, 0.3647], ["N", 0.0, 0.8333, 0.3647], ["N", 1.0, 0.3333, 0.3647], ["H", 0.3333, 1.0, 0.3428], ["H", 0.1667, 0.1667, 0.3428], ["H", 0.3333, 0.5, 0.3428], ["H", 0.5, 0.8333, 0.3428], ["H", 0.6667, 0.6667, 0.3428], ["H", 0.6667, 0.1667, 0.3428], ["H", 0.8333, 0.5, 0.3428], ["H", 0.0, 0.8333, 0.3428], ["H", 1.0, 0.3333, 0.3428], ["Ga", 0.995, 0.4967, 0.0027], ["Ga", 0.1643, 0.8313, 0.0014], ["Ga", 0.9986, 0.9999, 0.9996], ["Ga", 0.1611, 0.3317, 0.0033], ["Ga", 0.329, 0.6628, 0.0016], ["Ga", 0.3307, 0.1689, 0.9999], ["Ga", 0.4941, 0.498, 0.0004], ["Ga", 0.6698, 0.8338, 0.9973], ["Ga", 0.4952, 0.9894, 0.9985], ["Ga", 0.6653, 0.3372, 0.9985], ["Ga", 0.829, 0.6627, 0.0007], ["Ga", 0.8272, 0.1611, 0.9995], ["N", 0.1628, 0.6652, 0.0149], ["N", 0.3313, 0.9998, 0.0127], ["N", 0.1633, 0.1646, 0.0143], ["N", 0.3278, 0.4977, 0.0154], ["N", 0.5006, 0.8282, 0.0134], ["N", 0.4986, 0.3336, 0.0141], ["N", 0.6633, 0.6651, 0.013], ["N", 0.8318, 0.9983, 0.0134], ["N", 0.6611, 0.1643, 0.0121], ["N", 0.8304, 0.4981, 0.0144], ["N", 0.9977, 0.8322, 0.014], ["N", 0.9928, 0.3291, 0.0148], ["Ga", 0.1665, 0.6667, 0.0562], ["Ga", 0.3337, 0.0005, 0.055], ["Ga", 0.1663, 0.1657, 0.0558], ["Ga", 0.3332, 0.5001, 0.0563], ["Ga", 0.5011, 0.8332, 0.0551], ["Ga", 0.5003, 0.3336, 0.0554], ["Ga", 0.6659, 0.667, 0.055], ["Ga", 0.8329, 0.9995, 0.0551], ["Ga", 0.6658, 0.1666, 0.0544], ["Ga", 0.8322, 0.4995, 0.0559], ["Ga", 0.9996, 0.8334, 0.0556], ["Ga", 0.9986, 0.3322, 0.0562], ["N", 0.0, 0.5, 0.0693], ["N", 0.1667, 0.8333, 0.0693], ["N", 0.0, 0.0, 0.0693], ["N", 0.1667, 0.3333, 0.0693], ["N", 0.3333, 0.6667, 0.0693], ["N", 0.3333, 0.1667, 0.0693], ["N", 0.5, 0.5, 0.0693], ["N", 0.6667, 0.8333, 0.0693], ["N", 0.5, 0.0, 0.0693], ["N", 0.6667, 0.3333, 0.0693], ["N", 0.8333, 0.6667, 0.0693], ["N", 0.8333, 0.1667, 0.0693], ["Ga", 0.0, 0.5, 0.1112], ["Ga", 0.1667, 0.8333, 0.1112], ["Ga", 0.0, 0.0, 0.1112], ["Ga", 0.1667, 0.3333, 0.1112], ["Ga", 0.3333, 0.6667, 0.1112], ["Ga", 0.3333, 0.1667, 0.1112], ["Ga", 0.5, 0.5, 0.1112], ["Ga", 0.6667, 0.8333, 0.1112], ["Ga", 0.5, 0.0, 0.1112], ["Ga", 0.6667, 0.3333, 0.1112], ["Ga", 0.8333, 0.6667, 0.1112], ["Ga", 0.8333, 0.1667, 0.1112], ["N", 0.1667, 0.6667, 0.1249], ["N", 0.3333, 1.0, 0.1249], ["N", 0.1667, 0.1667, 0.1249], ["N", 0.3333, 0.5, 0.1249], ["N", 0.5, 0.8333, 0.1249], ["N", 0.5, 0.3333, 0.1249], ["N", 0.6667, 0.6667, 0.1249], ["N", 0.8333, 1.0, 0.1249], ["N", 0.6667, 0.1667, 0.1249], ["N", 0.8333, 0.5, 0.1249], ["N", 0.0, 0.8333, 0.1249], ["N", 1.0, 0.3333, 0.1249], ["Ga", 0.1667, 0.6667, 0.1669], ["Ga", 0.3333, 1.0, 0.1669], ["Ga", 0.1667, 0.1667, 0.1669], ["Ga", 0.3333, 0.5, 0.1669], ["Ga", 0.5, 0.8333, 0.1669], ["Ga", 0.5, 0.3333, 0.1669], ["Ga", 0.6667, 0.6667, 0.1669], ["Ga", 0.8333, 1.0, 0.1669], ["Ga", 0.6667, 0.1667, 0.1669], ["Ga", 0.8333, 0.5, 0.1669], ["Ga", 0.0, 0.8333, 0.1669], ["Ga", 1.0, 0.3333, 0.1669], ["N", 0.0, 0.5, 0.1806], ["N", 0.1667, 0.8333, 0.1806], ["N", 0.0, 0.0, 0.1806], ["N", 0.1667, 0.3333, 0.1806], ["N", 0.3333, 0.6667, 0.1806], ["N", 0.3333, 0.1667, 0.1806], ["N", 0.5, 0.5, 0.1806], ["N", 0.6667, 0.8333, 0.1806], ["N", 0.5, 0.0, 0.1806], ["N", 0.6667, 0.3333, 0.1806], ["N", 0.8333, 0.6667, 0.1806], ["N", 0.8333, 0.1667, 0.1806], ["Ga", 0.0, 0.5, 0.2225], ["Ga", 0.1667, 0.8333, 0.2225], ["Ga", 0.0, 0.0, 0.2225], ["Ga", 0.1667, 0.3333, 0.2225], ["Ga", 0.3333, 0.6667, 0.2225], ["Ga", 0.3333, 0.1667, 0.2225], ["Ga", 0.5, 0.5, 0.2225], ["Ga", 0.6667, 0.8333, 0.2225], ["Ga", 0.5, 0.0, 0.2225], ["Ga", 0.6667, 0.3333, 0.2225], ["Ga", 0.8333, 0.6667, 0.2225], ["Ga", 0.8333, 0.1667, 0.2225], ["N", 0.1667, 0.6667, 0.2362], ["N", 0.3333, 1.0, 0.2362], ["N", 0.1667, 0.1667, 0.2362], ["N", 0.3333, 0.5, 0.2362], ["N", 0.5, 0.8333, 0.2362], ["N", 0.5, 0.3333, 0.2362], ["N", 0.6667, 0.6667, 0.2362], ["N", 0.8333, 1.0, 0.2362], ["N", 0.6667, 0.1667, 0.2362], ["N", 0.8333, 0.5, 0.2362], ["N", 0.0, 0.8333, 0.2362], ["N", 1.0, 0.3333, 0.2362], ["H", 0.3333, 1.0, 0.258], ["H", 0.1667, 0.1667, 0.258], ["H", 0.3333, 0.5, 0.258], ["H", 0.5, 0.8333, 0.258], ["H", 0.6667, 0.6667, 0.258], ["H", 0.6667, 0.1667, 0.258], ["H", 0.8333, 0.5, 0.258], ["H", 0.0, 0.8333, 0.258], ["H", 1.0, 0.3333, 0.258], ["O", 0.61, 0.4527, 0.6962], ["Al", 0.6562, 0.8646, 0.6865], ["La", 0.8571, 0.0062, 0.9216], ["O", 0.6284, 0.7007, 0.6987], ["O", 0.8538, 0.1732, 0.9602], ["La", 0.9862, 0.3311, 0.8109], ["Al", 0.9371, 0.0729, 0.6628], ["O", 0.7538, 0.275, 0.7957], ["O", 0.4796, 0.9657, 0.9599], ["O", 0.0017, 0.9777, 0.9604], ["Al", 0.8579, 0.2897, 0.8862], ["Al", 0.0048, 0.0967, 0.7737], ["La", 0.8618, 0.7861, 0.723], ["O", 0.6503, 0.6508, 0.7585], ["O", 0.989, 0.9601, 0.753], ["Al", 0.4535, 0.8936, 0.8118], ["Al", 0.5378, 0.1771, 0.6494], ["O", 0.5012, 0.0077, 0.6372], ["Al", 0.1495, 0.6485, 0.9486], ["O", 0.4603, 0.2421, 0.785], ["Al", 0.4335, 0.3807, 0.8908], ["O", 0.8022, 0.1191, 0.8772], ["O", 0.1863, 0.1983, 0.7762], ["O", 0.1655, 0.8477, 0.6392], ["O", 0.1237, 0.8366, 0.7938], ["O", 0.9739, 0.459, 0.6368], ["O", 0.1811, 0.3821, 0.6379], ["O", 0.1766, 0.0602, 0.8296], ["O", 0.2554, 0.591, 0.7438], ["O", 0.9987, 0.6824, 0.7422], ["Al", 0.5716, 0.1908, 0.802], ["O", 0.5856, 0.4035, 0.8699], ["O", 0.484, 0.5301, 0.6437], ["O", 0.9591, 0.8083, 0.9135], ["O", 0.6074, 0.93, 0.8348], ["O", 0.4503, 0.4917, 0.9625], ["O", 0.6669, 0.3582, 0.9595], ["La", 0.3315, 0.3221, 0.8178], ["O", 0.5732, 0.21, 0.8386], ["Al", 0.6759, 0.3402, 0.7001], ["Al", 0.551, 0.2207, 0.8752], ["O", 0.3299, 0.8951, 0.8349], ["O", 0.3801, 0.6932, 0.8787], ["O", 0.1487, 0.6352, 0.9121], ["Al", 0.7036, 0.6496, 0.7941], ["O", 0.1452, 0.4988, 0.6816], ["La", 0.7676, 0.4705, 0.8379], ["O", 0.2879, 0.9338, 0.7219], ["O", 0.8411, 0.6139, 0.7949], ["O", 0.56, 0.5539, 0.9078], ["Al", 0.5358, 0.5411, 0.6807], ["Al", 0.9502, 0.8138, 0.8762], ["O", 0.0407, 0.831, 0.6888], ["Al", 0.0289, 0.3518, 0.659], ["La", 0.2793, 0.0727, 0.6885], ["Al", 0.7405, 0.9356, 0.8103], ["O", 0.3329, 0.198, 0.9608], ["O", 0.1349, 0.7962, 0.9608], ["Al", 0.6336, 0.9837, 0.8727], ["O", 0.5173, 0.0375, 0.8862], ["Al", 0.9943, 0.8228, 0.9496], ["O", 0.8445, 0.4286, 0.6861], ["O", 0.9248, 0.063, 0.8101], ["Al", 0.8406, 0.4804, 0.6517], ["La", 0.5195, 0.7669, 0.7449], ["O", 0.9862, 0.3147, 0.9123], ["Al", 0.9996, 0.3298, 0.9493], ["La", 0.1561, 0.6951, 0.7093], ["La", 0.4901, 0.6973, 0.9324], ["La", 0.2847, 0.8316, 0.8847], ["Al", 0.1751, 0.9001, 0.8284], ["O", 0.2303, 0.4466, 0.7978], ["O", 0.2902, 0.3632, 0.9131], ["O", 0.4933, 0.0249, 0.7862], ["La", 0.5281, 0.3986, 0.7483], ["O", 0.6708, 0.9594, 0.7191], ["O", 0.338, 0.6779, 0.6382], ["O", 0.0714, 0.5647, 0.7912], ["O", 0.6857, 0.8438, 0.9578], ["La", 0.1869, 0.4573, 0.8803], ["O", 0.8396, 0.9334, 0.6841], ["Al", 0.0046, 0.6712, 0.7796], ["O", 0.5737, 0.5068, 0.8127], ["O", 0.1037, 0.2614, 0.8456], ["La", 0.2544, 0.0325, 0.7641], ["O", 0.6508, 0.8618, 0.8952], ["O", 0.8923, 0.1792, 0.6404], ["O", 0.4118, 0.207, 0.8977], ["O", 0.0096, 0.4869, 0.9623], ["O", 0.3767, 0.4446, 0.8613], ["O", 0.667, 0.3131, 0.7367], ["O", 0.867, 0.652, 0.6406], ["O", 0.6365, 0.8599, 0.6432], ["La", 0.7493, 0.533, 0.9189], ["O", 0.3824, 0.1746, 0.64], ["Al", 0.306, 0.3358, 0.949], ["O", 0.3, 0.6574, 0.9627], ["Al", 0.0361, 0.0822, 0.842], ["O", 0.9642, 0.2209, 0.7591], ["O", 0.7998, 0.6556, 0.8696], ["O", 0.7359, 0.7825, 0.8179], ["O", 0.8462, 0.6702, 0.9617], ["O", 0.6809, 0.3387, 0.6367], ["Al", 0.0082, 0.8242, 0.6527], ["Al", 0.4693, 0.8428, 0.651], ["Al", 0.2385, 0.5927, 0.7821], ["O", 0.038, 0.2227, 0.6839], ["O", 0.9412, 0.4076, 0.8575], ["O", 0.4643, 0.8111, 0.6867], ["O", 0.3946, 0.7413, 0.7919], ["O", 0.3118, 0.2257, 0.7236], ["O", 0.9487, 0.9686, 0.87], ["Al", 0.3005, 0.5244, 0.6609], ["O", 0.6865, 0.9406, 0.7763], ["O", 0.5483, 0.1785, 0.6857], ["La", 0.5129, 0.154, 0.9378], ["O", 0.3645, 0.4808, 0.6923], ["La", 0.1724, 0.3432, 0.7252], ["La", 0.727, 0.141, 0.7502], ["La", 0.5841, 0.661, 0.8589], ["O", 0.7147, 0.3044, 0.8981], ["O", 0.0034, 0.9812, 0.6403], ["O", 0.1487, 0.3245, 0.963], ["O", 0.0848, 0.8055, 0.8587]]}, "definitions": "The barrier for holes is the channel's valence edge less the insulator's, and that for electrons is the insulator's conduction edge less the channel's. By our own rule, the glass's valence edge passes over one filled level for every 20 anions, which in oxides usually puts it 0.2 to 0.7 eV under the highest, and with nitrogen can put it further. Its conduction edge passes over up to as many empty levels that are spread over fewer than ten atoms.", "run_times": ["r²SCAN and HSE06 on the channel's crystal (4 atoms): 11 s on 16 vCPUs (Intel Xeon).", "melt, quench and vibrations of the glass with PET-MAD, 6 runs (105 atoms): 1,071 to 1,302 s each on 4 vCPUs (Intel Xeon).", "r²SCAN relaxation of the glass in the DFT code, 6 runs (105 atoms): 210 to 512 s each on 16 vCPUs (AMD EPYC, Intel Xeon).", "levels of the glass in the DFT code, once with HSE06 and twice with dielectric-dependent PBE0, 6 runs (105 atoms): 208 to 375 s each on 16 vCPUs (AMD EPYC).", "melt and quench of the insulator on the channel with PET-MAD, 10 runs (292 atoms): 674 to 2,848 s each on 16 vCPUs (AMD EPYC, Intel Xeon).", "r²SCAN relaxation of the stack in the DFT code, 10 runs (382 atoms): 507 to 1,416 s each on 16 vCPUs (AMD EPYC, Intel Xeon)."]}